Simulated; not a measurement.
{"formula": "NaFeO2", "space_group": "P4_12_12", "property": "vacancy", "of": {"defect": "Fe vacancy", "charge": 0}, "method": {"name": "r²SCAN+U (U = 2.5 eV on Fe) supercell, relaxed in a fixed cell", "program": "dft", "known_error": ""}, "notes": ["It is in an antiferromagnetic supercell of 64 atoms that repeats every 10.7 Å.", "With a U, the energy of elemental Fe has a shift that is fitted to measured formation enthalpies.", "In the compound the chemical potential of Fe is at most its element's, and wherever it is lower, the vacancy costs less by as much.", "Only the neutral defect was calculated, though in a crystal with a gap a charged one may cost less.", "The remaining notes are on the crystal's structure and ground state.", "A real form can lie above another if it is made at high pressure or temperature. DFT can also misrank two forms, as r²SCAN puts rutile above anatase, and hcp Co above bcc.", "In our tests on oxides, the gap in r²SCAN with a U missed measured ones by 0.5 eV on average, and was about as often too wide as too narrow.", "r²SCAN+U can choose the wrong magnetic order, or give one to a crystal that really has none."], "values": {"formation_energy_with_its_atom_put_in_its_element_eV": 7.81, "element_as": "Fe's fitted energy", "change_of_net_moment_muB": 2.0}, "structure": {"cell": {"a": 5.562, "c": 7.185}, "sites": [["Na", "4a", 0.198, 0.198, 0], ["Fe", "4a", 0.8141, 0.8141, 0], ["O", "8b", 0.1464, 0.7783, 0.9636]], "relaxed_in": "r²SCAN+U (U = 2.5 eV on Fe)", "starting_structure": "a calculated one from the Materials Project"}, "ground_state": {"method": "r²SCAN+U", "program": "dft", "energy_above_hull_meV_per_atom": 10, "magnetic_order": "antiferromagnetic"}, "notes_on_the_results": {"notes": ["Relaxing moves the nearest atoms: 4 O by 0.15 to 0.29 Å outwards. The distances that shorten by 0.4 Å or more, to under 3.6 Å, are 1 Na–O from 3.25 to 2.60 Å and 1 Na–O from 3.25 to 2.74 Å.", "The crystal's gap in r²SCAN+U is 3.53 eV, and the vacancy leaves 1.0 electrons in it, about 0.6 eV above the valence band, and 3.0 empty states in it, about 1.0 eV above the valence band. Further empty levels lie down to about 0.2 eV under the conduction band.", "If Fe's charge in the crystal is +3, as was assumed, its vacancy leaves three holes. A U can hold them on single atoms, so relaxations were started with them on chosen atoms, and with none chosen. In the lowest, no single atom with a U takes up much of them. Every start ended in that state. No start put a lone hole on a single anion. Other placements may be lower.", "A learned potential (PET-OMat) gave DFT its first guess. It also pushed the atoms around this vacancy to look for other minima, and the lowest that it reached in that way led DFT to a higher form. Four further starting structures for DFT had a new bond between two of the vacancy's anions, or one anion moved into the empty site. Those gave no clearly lower form. Also relaxed: the same site from a pushed guess, 0.60 eV higher (its largest move is O's 1.23 Å, its shortest new contact is O–O at 1.49 Å and its highest filled level lies about 0.7 eV above the valence band); the same site from a starting structure with bonded anions, 0.64 eV higher (its largest move is O's 1.61 Å, its shortest new contact is O–O at 1.49 Å and its highest filled level lies about 0.8 eV above the valence band); the same site from a starting structure with bonded anions, 1.00 eV higher (its largest move is O's 0.77 Å, its shortest new contact is O–O at 1.51 Å and its highest filled level lies about 0.8 eV above the valence band).", "The remaining notes are on the crystal's structure and ground state.", "The crystal lies 10 meV per atom above another structure of this formula, one from the Materials Project in space group R-3m."]}, "run_times": {"this_property": ["The learned potential PET-OMat, relaxations of a supercell with a vacancy (63 atoms, 1 defect position): 73 s on 16 vCPUs (AMD EPYC).", "r²SCAN+U relaxation in a fixed cell, 19 runs (2×2×2 k-mesh, spin-polarised): from 38 s (63 atoms, 6 steps) to 2.8 min (63 atoms, 18 steps) on 16 vCPUs (AMD EPYC), summing to 34 min.", "r²SCAN+U single point, 2 runs (16 atoms, spin-polarised): 13 s (32 k-points) and 20 s (64 k-points) on 4 vCPUs (AMD EPYC).", "r²SCAN+U single point (63 atoms, 16 k-points, spin-polarised): 49 s on 16 vCPUs (AMD EPYC).", "Together these used 9.6 vCPU-hours.", "Its runs, timed or not, include those on the perfect crystal, but not any shared ones behind its element's energy."]}}